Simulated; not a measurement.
{"formula": "BaSr4Ti5O15", "space_group": "P4/mmm", "property": "electronic permittivity and Born charges", "method": {"name": "HSE06 perturbation theory, with the ions held, on the structure from r²SCAN", "program": "dft", "known_error": "In our tests of HSE06 on 19 crystals without moments, the electronic permittivity was typically 2% from the measured one, and at worst 35% too low."}, "notes": ["The indices and the reflectance, at normal incidence, hold well below the gap and above the vibrations, and the polarisability is by Clausius and Mossotti's relation.", "Tensors have x along a and y in the plane of a and b, and a Born tensor is that of the atom at its site's listed position, with a row for each direction of the field. An element's sites are numbered in the structure's order.", "The remaining notes are on the crystal's structure and ground state.", "The gap in r²SCAN is typically 20 to 30% too narrow, by our tests."], "caution": "Some of these results are doubtful; see the notes after them.", "values": {"electronic_permittivity": 5.15, "refractive_index": 2.27, "principal_refractive_indices": [2.269, 2.269, 2.27], "birefringence": 0.0, "reflectance_below_the_gap": 0.151, "electronic_polarisability_Å3_per_formula_unit": 41.9, "electronic_permittivity_tensor": [[5.15, 0, 0], [0, 5.15, 0], [0, 0, 5.15]], "born_charges_e": [{"site": "Ba", "mean": 2.76, "tensor": [[2.8, 0, 0], [0, 2.8, 0], [0, 0, 2.7]]}, {"site": "Sr1", "mean": 2.53, "tensor": [[2.53, 0, 0], [0, 2.53, 0], [0, 0, 2.54]]}, {"site": "Sr2", "mean": 2.54, "tensor": [[2.53, 0, 0], [0, 2.53, 0], [0, 0, 2.55]]}, {"site": "Ti1", "mean": 6.89, "tensor": [[6.84, 0, 0], [0, 6.84, 0], [0, 0, 6.99]]}, {"site": "Ti2", "mean": 6.86, "tensor": [[6.95, 0, 0], [0, 6.95, 0], [0, 0, 6.66]]}, {"site": "Ti3", "mean": 6.9, "tensor": [[6.85, 0, 0], [0, 6.85, 0], [0, 0, 6.99]]}, {"site": "O1", "mean": -3.13, "tensor": [[-2.17, 0, 0], [0, -2.17, 0], [0, 0, -5.07]]}, {"site": "O2", "mean": -3.13, "tensor": [[-5.5, 0, 0], [0, -1.95, 0], [0, 0, -1.95]]}, {"site": "O3", "mean": -3.16, "tensor": [[-1.93, 0, 0], [0, -1.93, 0], [0, 0, -5.63]]}, {"site": "O4", "mean": -3.17, "tensor": [[-1.93, 0, 0], [0, -1.93, 0], [0, 0, -5.65]]}, {"site": "O5", "mean": -3.18, "tensor": [[-5.56, 0, 0], [0, -2.0, 0], [0, 0, -1.96]]}, {"site": "O6", "mean": -3.13, "tensor": [[-5.5, 0, 0], [0, -1.95, 0], [0, 0, -1.94]]}]}, "structure": {"cell": {"a": 3.925, "c": 19.623}, "sites": [["Ba", "1a", 0, 0, 0], ["Sr", "2g", 0, 0, 0.2023], ["Sr", "2g", 0, 0, 0.4007], ["Ti", "1d", 0.5, 0.5, 0.5], ["Ti", "2h", 0.5, 0.5, 0.1033], ["Ti", "2h", 0.5, 0.5, 0.3015], ["O", "1c", 0.5, 0.5, 0], ["O", "2e", 0, 0.5, 0.5], ["O", "2h", 0.5, 0.5, 0.2022], ["O", "2h", 0.5, 0.5, 0.4007], ["O", "4i", 0, 0.5, 0.1046], ["O", "4i", 0, 0.5, 0.3015]], "relaxed_in": "r²SCAN", "starting_structure": "a calculated one from the Materials Project"}, "ground_state": {"method": "r²SCAN", "program": "dft", "energy_above_hull_meV_per_atom": 3, "magnetic_order": "none"}, "notes_on_the_results": {"notes": ["The structure's stability wasn't tested in HSE06. In r²SCAN a vibration at Γ is imaginary, at 126i cm⁻¹."]}, "run_times": {"this_property": ["HSE06 single point (25 atoms, 25 k-points): 17 s on 16 vCPUs (AMD EPYC).", "HSE06 DFPT permittivity and Born charges with their ground state (25 atoms, 25 k-points, 200-point k-mesh for the field's response in a reduced basis, 9-point k-mesh for the exact exchange in that response): 32 min on 32 vCPUs (AMD EPYC).", "Together these used 17 vCPU-hours."]}}